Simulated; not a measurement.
{"formula": "Sr10In2N3", "space_group": "C2/m", "property": "magnetic ground state among collinear orders", "method": {"name": "r²SCAN+rVV10", "program": "dft", "known_error": "On metals with no moment on V to Ni or in an f shell in our tests, it told rightly whether a magnet has a net moment or is an antiferromagnet in 4 of 7, gave moments to 7 of 18 that have no magnetic order, and made weak magnets' moments several times too large. Its competing phases and elements may have used any of our builds. Put on one zero, their energies agreed within 0.13 meV per atom in nine of ten, but about one magnetic run in fifty ended in another state."}, "notes": ["The moments are spins alone, and a site's is that within a sphere whose radius is about 0.4 of its atom's shortest bond.", "A label such as Sr3 counts that element's sites, in the structure's order.", "The polarisation is averaged over about 0.1 eV.", "r²SCAN+rVV10 can give a metal moments that are too large, or that the real one lacks, and can choose the wrong order."], "caution": "Some of these results are doubtful; see the notes after them.", "values": {"magnetic_order": "ferromagnetic", "kind_of_order_is_decided_in_this_method": false, "net_moment_μB_per_formula_unit": 1.0, "magnetisation_T": 0.025, "site_moments_μB": {"Sr3": 0.05, "In2": -0.18, "N1": 0.04, "N2": 0.05}, "spin_polarisation_at_fermi_level_percent": 81, "list_of_orders": [{"order": "parallel spins", "energy_meV_per_magnetic_atom": 0}, {"order": "spins opposed in all of the In2–In2 pairs at 6.02 Å, none at 7.64 Å, none at 7.81 Å and all at 9.34 Å", "energy_meV_per_magnetic_atom": 2.2}, {"order": "spins opposed in none of the In2–In2 pairs at 6.02 Å, none at 7.64 Å, all at 7.81 Å and all at 9.34 Å", "energy_meV_per_magnetic_atom": 5.3}, {"order": "spins opposed in all of the In2–In2 pairs at 6.02 Å, none at 7.64 Å, all at 7.81 Å and none at 9.34 Å", "energy_meV_per_magnetic_atom": 8.4}]}, "structure": {"cell": {"a": 24.311, "b": 7.641, "c": 10.683, "beta": 111.97}, "sites": [["Sr", "4e", 0.25, 0.25, 0], ["Sr", "4h", 0, 0.2268, 0.5], ["Sr", "4i", 0.0248, 0, 0.188], ["Sr", "4i", 0.1376, 0, 0.7484], ["Sr", "4i", 0.2325, 0, 0.2608], ["Sr", "4i", 0.4823, 0, 0.8265], ["Sr", "8j", 0.1123, 0.2517, 0.0266], ["Sr", "8j", 0.1506, 0.2351, 0.4726], ["In", "4i", 0.2792, 0, 0.7097], ["In", "4i", 0.3836, 0, 0.2627], ["N", "4g", 0, 0.2536, 0], ["N", "4i", 0.0736, 0, 0.4621], ["N", "4i", 0.1763, 0, 0.0092]], "relaxed_in": "r²SCAN+rVV10", "starting_structure": "a calculated one from the Alexandria database"}, "ground_state": {"method": "r²SCAN+rVV10", "program": "dft", "energy_above_hull_meV_per_atom": 44}, "notes_on_the_results": {"notes": ["By their coarse meshes of k-points, the list's energies can be several meV off.", "The magnetic order is undecided, since the lowest states are too close to rank with confidence. One of them has opposed spins and no net moment, and the values are for another.", "This is the lowest state found from 14 collinear starts. The list's distances and energies, per magnetic atom, are from rougher runs with fewer k-points, on the structure relaxed from parallel spins. With the full k-points, and relaxed only where that promised a gain, the best other state lies 2.4 meV per magnetic atom higher. Most of the moment lies outside the spheres of the atoms that count as magnetic, so these energies aren't couplings between those atoms' spins. The list leaves out further states, from +15.1 up. The atoms that count as magnetic here are half of the In.", "The minority spin has a gap of 0.08 eV, with the Fermi level within 0.05 eV of its upper edge.", "The ground state's bands, in r²SCAN+rVV10, touch or overlap only slightly, and that functional can close a real gap."]}}